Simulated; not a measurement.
{"property": "core-level binding energies and their shifts (XPS)", "surface": "bare NiSi(010), in the setting Pnma, whose b is the shortest axis", "species": "CO (carbon monoxide), adsorbed whole. Its C is bonded to 1 Ni of the surface.", "structure_from": "r²SCAN+rVV10 in our DFT code relaxed it, after a search with a learned potential. It's the lowest structure found in which the adsorbate stays whole, and its reactions, which may lead lower, weren't searched for. In that functional it lies at -1.46 eV from the clean slab and the free adsorbate.", "series": ["Core levels after adsorption of light diatomic gases on bare NiSi(010), in the setting Pnma, whose b is the shortest axis, changing the molecule", "Core levels after adsorption of CO on bare silicides and aluminides, changing the compound"], "slab": "The slab was cut from the bulk crystal, with 5 atomic layers. The lowest 2 are held at the bulk's places. Here its cell has 40 Ni, 40 Si, C and O in all, on 1.13 nm², which makes 0.89 of the added species per nm². This five-layer slab takes a (1×2) distortion of up to 0.5 Å, which is calculated and not a measured one, and an adsorbate can change it. The clean face is metastable, as a rearranged form of a slab of 80 atoms lies about 0.1 eV lower in r²SCAN+rVV10.", "definition": "A binding energy is the energy that takes one electron out of that atom's core shell, with the other electrons relaxed and the nuclei held, as in the main line of an X-ray photoelectron spectrum (XPS). It counts from the Fermi level. For a shift from a gas, the clean face's work function is added. A shift is this line less the other, so that a positive one is a higher binding energy. Its initial-state part is the change in the depth of the shell's Kohn–Sham level without a hole, and its final-state part is the rest, which is negative where the hole is better screened. Satellites, multiplets and vibrations are left out.", "method": "Plane-wave PAW DFT in VASP 6.6.1, in r²SCAN, RPBE and PBEsol, all on that one structure, with a cutoff of 450 eV, real-space projectors, Gaussian smearing of 0.15 eV, a shifted 3×3 mesh, and the Coulomb kernel cut off across the vacuum. The PAW files are Ni, Si_GW, C and O. Each energy is the difference of two self-consistent total energies, with and without the hole (ΔSCF). The hole is spherical and has no spin, and the rest of the core is frozen. The runs have no spin. The electron goes to the Fermi level. Our own classical correction, for a charge and its mirror image with the calculated dipole, takes out the repulsion of the hole's periodic images. Charges are Bader's, from critic2, and count the hole's own. They're only a rough guide to a shift, since a hole makes its atom's basin swell, and the border between two atoms of one element moves easily. So a species' gain of Bader electrons overstates what the hole draws from the slab, most of all where its atom is bonded to the surface. A bond here is a distance within about 0.4 Å of the sum of two covalent radii.", "scale": "The calculation gives only differences, so each functional is made to match one measured line of each element, which no shift depends on: C 1s at 290.84 eV in CH4 gas (as given by Wang and Chong, 2025); O 1s at 539.9 eV in H2O gas (as given by Ozaki et al., 2016); Ni 2p3/2 at 852.8 eV from the Fermi level in NiAl (as given by Hsu et al., 1988); Si 2p3/2 at 107.1 eV in SiH4 gas (our estimate from the 107.3 eV that Ozaki et al., 2016 give for Si 2p, which we take for the doublet's centre).", "known_errors": "Our lab check was on faces of metals, clean and with atoms or small molecules. r²SCAN missed 19 measured shifts of the substrate's own top atoms by 0.07 eV on average, or 20% of their mean size (RPBE by 0.06 eV and PBEsol by 0.06 eV), and by 0.1 at most, and had the right sign in 15 of the 15 of 0.2 eV or more. It missed 34 binding energies by 0.20 eV on average, or 0.05% (RPBE by 0.26 eV and PBEsol by 0.27 eV), and by 0.7 at most. In a change of those from one species or surface to another it missed by 0.29 eV, or 23% of the changes' mean size. That met our own marks. It had no case like this one, with such a species on this sort of substrate, so these values' errors may be larger. The scale of Ni is set in a metallic crystal, and carries over to other materials less well. On such scales r²SCAN's binding energies of gases were off from measurements by -0.1 to +0.1 eV for Sn, -1.2 to -0.3 eV for Ti, -1.1 to -0.3 eV for Cr, +0.3 to +0.4 eV for Fe and +0.2 to +0.9 eV for Co (at most 0.3%), and no other element was tested. A distance between such a line and another element's has that error too, and shifts between like compounds should be surer. On the molecules by which we chose the PAW files, r²SCAN's shifts differed on average from those of all-electron PySCF, whose whole core relaxes, by 0.05 eV for C (1%; 10 molecules; 0.03 eV in the final-state part alone), 0.03 eV for O (2%; 8 molecules; 0.05 eV in the final-state part alone), 0.08 eV for Ni (8%; 3 molecules; 0.23 eV in the final-state part alone) and 0.18 eV for Si (7%; 6 molecules; 0.11 eV in the final-state part alone). In tests on Al, Cu or Ru, a line moved by 0.02 eV on average and 0.07 at most with the holes twice as far apart, at the same coverage (6 holes, in PBEsol); by 0.01 eV on average and 0.02 at most with a finer k-mesh (6 holes, in PBEsol); by 0.04 eV on average and 0.14 at most with a cutoff of 600 eV and exact projectors (6 holes, in r²SCAN). At the top of a tall species the holes' distance moved one by 0.11 eV. No thicker slab of a metal was tested. No shift of a surface species from a free molecule was checked against measurements, and such a one also has the error of the face's vacuum level. The lines are for this coverage, and include the field of the species in the other cells. In three PBEsol tests outside metals, a quarter of the coverage moved a line by 0.14 to 0.37 eV, or 14 to 27% of the species' change to the vacuum level. A line also depends on its structure: bonds 0.02 Å shorter moved one molecule's Hf 4f by 0.22 eV.", "substrate": {"about": "Its own lines are of a hole in a supercell of 96 atoms of the bulk crystal, at the slab's calculated lattice. The scales' crystals have lattices of their own, so even a pure metal's line can differ a little from the one that sets its scale.", "binding_energy_eV": {"Ni 2p3/2": {"r²SCAN": 853.74, "RPBE": 853.68, "PBEsol": 853.66}, "Si 2p3/2": {"r²SCAN": 99.57, "RPBE": 99.68, "PBEsol": 99.77}}, "clean_face's_work_function_eV": {"r²SCAN": 4.72, "RPBE": 4.54, "PBEsol": 4.73}, "work_function_with_the_species_in_r²SCAN_eV": 4.82}, "lines": [{"line": "C 1s", "atom": "C1", "which_is": "C in CO, bonded to O, and to Ni of the surface", "atoms_like_it_with_itself": 1, "bond_lengths_ang": {"O": [1.14], "surface Ni": [1.79]}, "height_over_the_clean_face's_outermost_heavy_atom_ang": 2.0, "binding_energy_eV": {"r²SCAN": 286.21, "RPBE": 286.02, "PBEsol": 286.24}, "shifts": [{"from": "free CO's C bonded to O", "eV": {"r²SCAN": -5.41, "RPBE": -5.56, "PBEsol": -5.42}, "initial-state_part_in_r²SCAN_eV": 0.44, "final-state_part_in_r²SCAN_eV": -5.85}], "in_r²SCAN": {"bader_charge_without_and_with_the_hole_e": [0.97, 0.31], "species'_gain_of_bader_electrons_with_the_hole": 1.06, "correction_for_the_hole's_images_already_included_eV": 0.0}}, {"line": "O 1s", "atom": "O2", "which_is": "O in CO, bonded to C", "atoms_like_it_with_itself": 1, "bond_lengths_ang": {"C": [1.14]}, "height_over_the_clean_face's_outermost_heavy_atom_ang": 3.0, "binding_energy_eV": {"r²SCAN": 532.78, "RPBE": 532.71, "PBEsol": 532.8}, "shifts": [{"from": "free CO's O bonded to C", "eV": {"r²SCAN": -5.15, "RPBE": -5.3, "PBEsol": -5.21}, "initial-state_part_in_r²SCAN_eV": -0.35, "final-state_part_in_r²SCAN_eV": -4.8}], "in_r²SCAN": {"bader_charge_without_and_with_the_hole_e": [-1.14, -0.72], "species'_gain_of_bader_electrons_with_the_hole": 0.9, "correction_for_the_hole's_images_already_included_eV": -0.02}}, {"line": "Ni 2p3/2", "atom": "Ni3", "which_is": "surface Ni bonded to 4 Si, and to C of the species", "atoms_like_it_with_itself": 1, "bond_lengths_ang": {"Si": [2.26, 2.3, 2.38, 2.38], "species C": [1.79]}, "height_over_the_clean_face's_outermost_heavy_atom_ang": 0.3, "binding_energy_eV": {"r²SCAN": 853.69, "RPBE": 853.65, "PBEsol": 853.64}, "shifts": [{"from": "the substrate's own line", "eV": {"r²SCAN": -0.05, "RPBE": -0.03, "PBEsol": -0.03}, "initial-state_part_in_r²SCAN_eV": -0.04, "final-state_part_in_r²SCAN_eV": -0.01}], "in_r²SCAN": {"bader_charge_without_and_with_the_hole_e": [-0.26, 0.04], "correction_for_the_hole's_images_already_included_eV": 0.0}}], "agreement_of_the_functionals": {"shifts_whose_sign_they_agree_on": 2, "shifts_whose_sign_they_disagree_on": 0, "other_shifts_within_0.1_eV_of_zero_in_one_or_more": 1, "their_mean_span": "0.11 eV, or 3% of the shifts' mean size"}, "clean_face's_top_atoms'_binding_energies_in_r²SCAN_eV": ["Ni bonded to 4 Si, 0.0 Å deep: 852.90", "Ni bonded to 5 Si, 0.1 Å deep: 852.82", "Ni bonded to 6 Si, 1.4 Å deep: 853.49", "Ni bonded to 6 Si, 2.0 Å deep: 853.55"], "structure": {"about": "In Å, with z along the outward normal. The atoms with lines are numbered, and the rest of the species and the slab's nearest atoms follow.", "cell_ang": [[10.179, 0.0, 0.0], [0.0, 11.095, 0.0], [0.0, 0.0, 20.0]], "atoms": ["C1 0.00 0.00 0.00", "O2 -0.30 0.24 1.07", "Ni3 0.45 -0.39 -1.69", "Si 2.14 1.07 -2.01", "Si 1.37 -1.29 -3.59", "Si -0.97 0.51 -3.37", "Si -0.30 -2.63 -2.02", "Ni -2.06 -1.08 -2.05", "Ni 3.03 -1.06 -2.07", "Ni 0.56 2.20 -3.35", "Ni 0.49 0.12 -5.21"]}, "run_times": ["the ground state of a slab in VASP, in PBEsol and then RPBE and then r²SCAN (82 atoms): 1,031 s on 16 vCPUs (AMD EPYC).", "a core hole of a slab in VASP, in PBEsol and then RPBE and then r²SCAN, 3 runs (82 atoms): 1,017 to 1,409 s each on 16 vCPUs (AMD EPYC)."]}